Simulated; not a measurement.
{"formula": "InP", "crystal": "InP", "space_group": "F-43m", "property": "how much a point defect lowers the lattice thermal conductivity", "of": {"defect": "O on P's site", "site": "4c (0.25, 0.25, 0.25)", "charge": 1, "unpaired_electrons": 0, "guest's_distance_from_that_site_in_r²SCAN_Å": 0.0, "masses_amu": {"O": 16.0, "P": 31.0}, "1e20_per_cm3_as_percent_of_the_atoms": 0.26}, "series": ["Defects on P's site in InP, at a charge of +1, as scatterers of heat", "O on P's site in InP, at each charge, as a scatterer of heat", "O on P's site in different crystals, at a charge of +1, as a scatterer of heat"], "method": {"programs": "VASP 6.6.1 for the forces, phono3py 4.13 for three-phonon scattering and the Boltzmann equation, FourPhonon 1.3 for four-phonon scattering, and our own scripts for the sum over the three lowest branches, isotope scattering (by Tamura's formula), relaxations, force constants and T-matrix", "steps": ["The defect's spin and starting structure were taken from a separate search of ours in VASP, among several structures. By that search's energies in r²SCAN+rVV10, set against HSE06's band edges, this is its stable charge for Fermi levels from 0 to 0.9 eV above the valence-band top, in a gap of 1.42 eV.", "It was relaxed in r²SCAN in supercells of 64 and 216 sites, and from r²SCAN's structure in HSE06 and in PBEsol in 64, each at that method's own lattice constants, in a uniform background charge. Since one k-point can distort a defect in the small supercell, r²SCAN relaxed it there with 4 symmetric ones, and the force that one alone then leaves was taken out of the other two methods' relaxations. Its distances and stretching constants are given for the large supercell in r²SCAN, and for the small one in the other two.", "In each of those, force constants were calculated for the guest and its first neighbours, and for any far-moved or spin-bearing atoms and their neighbours, by moves of ±0.02 Å, with symmetry used for equivalent atoms. In r²SCAN's small supercell that was done for the nearest 17 atoms, out to about the second neighbours, and every method takes the outer ones' part from there. HSE06 and PBEsol take the change from the small supercell to the large one from r²SCAN. Further out, to about 12 Å, the change in the force constants comes from the defect's strain and the pure crystal's third-order constants.", "Each phonon's rate of scattering is the T-matrix's, which holds to all orders for one defect in an endless crystal (after Mingo and others, 2010). It's averaged over the defect's orientations, multiplied by the concentration, and added to the phonon's other rates. A rate that is given for a frequency is a weighted mean over the phonons within about 12% of it, each scaled to it as the fourth power (or within about 20% and as the square, for the pure crystal's). So near a sharp resonance it can be far from the rate at that very frequency. Mass and bonds interfere, so their separate parts don't add up to the whole. A resonance here is a frequency at which one scattering channel's phase shift rises through an odd multiple of π/2, where that channel scatters as strongly as it can. It may be sharp or very broad, and is counted only if the shift goes on by at least 0.1π before it falls back. The shifts are found with the crystal's spectrum smoothed over about 0.2% of its highest frequency, so a resonance that needs a sharper feature of that spectrum, such as a flat band's edge, isn't counted. In 200 tests on coarser grids of frequencies and wavevectors, 96% gave the same result within 3%. In the others the lowest resonance moved by up to 60%, or was found on only one grid.", "The pure crystal was relaxed in each method, at 0 K and with no thermal expansion. HSE06's was relaxed in r²SCAN with the hybrid's change in the forces and stress added, as found in a supercell of 64 atoms.", "Its harmonic force constants come from moving each atom by ±0.02 Å, in r²SCAN in a supercell of 216 atoms. HSE06's and PBEsol's are those, plus the method's own difference from r²SCAN in 64 atoms. Each supercell has one k-point, away from Γ, and a cutoff of 420 eV. The host's In has its d shell in the PAW core. The dipoles' long-range part has VASP's Born charges in PBEsol, and the electronic permittivity in r²SCAN from our DFT code. It's multiplied by 1.01 in HSE06 and 0.87 in PBEsol, as fitted to their distant force constants.", "Its third- and fourth-order constants were fitted to the forces in small, randomly shaken supercells, in r²SCAN and in PBEsol. HSE06 has no fit of its own. It takes r²SCAN's, with the third order multiplied by 1.04, the ratio of the two methods' cubic forces in one shaken supercell.", "The conductivity is the lattice's alone, with three-phonon, four-phonon and natural isotope scattering, and is a mean over directions unless one is named. Relaxation times were summed over a mesh of 29,791 wavevectors, except in the three lowest branches, which our own script summed over 6,000 distinct ones that crowd towards Γ. There the three- and four-phonon rates are interpolated, with the three-phonon ones near Γ calculated on meshes two and four times as fine. For longer waves than were calculated, both are taken to fall as the square of the frequency. What the full solution of the Boltzmann equation adds to the relaxation times' result was taken from a mesh of 9,261 wavevectors, and the tunnelling between branches was added."], "known_error": "This method missed our pass mark against measurements at 300 K. For 11 impurities that give few free carriers, r²SCAN's added thermal resistivity is typically off by a factor of 1.6, either way, where the mark was 1.5. The worst three are off by 2.5 to 3, and the conductivity itself typically by 22%. Of 21 pairs of their samples that differ clearly, 15 are in the right order. A twelfth impurity gave no result. It's much worse for dopants that give free carriers. For five in Si, 3C-SiC and GaN, the measured added resistivity is typically four times r²SCAN's, and can be far more, probably because the carriers' own scattering is left out. So these values aren't those of a crystal with that many free carriers. The change in the force constants is cut off beyond the nearest atoms, in every method alike. Against r²SCAN's own forces for a frozen sound wave, on ten dopants, that put the bonds' part of the scattering off by about 10% in the middle of the acoustic band, and by a typical factor of 1.5 (2.7 at worst) at the lowest frequencies tested, either way. Against published calculations of 12 defects, r²SCAN's added resistivity is within 40% for nine. For three shallow dopants it's about two to four times smaller than theirs, which we haven't explained."}, "results": {"r²SCAN": {"mean_conductivity_at_300_K_without_free_carriers_W_per_m_K": {"pure": 63.4, "1e17 per cm³": 63.4, "1e18 per cm³": 62.9, "1e19 per cm³": 59.0, "1e20 per cm³": 41.5, "1e21 per cm³": 19.9}, "defects_per_cm3_that_lower_it_by": {"a tenth": 1.5e+19, "half": 2.5e+20}, "with_1e20_defects_per_cm3": {"fall_at_300_K_percent": 35, "added_thermal_resistivity_at_300_K_m_K_per_kW": 8.4, "conductivity_at_300_K_with_part_of_the_scattering_W_per_m_K": {"the change of mass alone": 61.1, "the change of the bonds alone": 42.0}, "other_conductivities_W_per_m_K": {"at 200 K": {"pure": 114, "with_defects": 61.6}, "at 400 K": {"pure": 41.8, "with_defects": 30.7}, "at 600 K": {"pure": 23.1, "with_defects": 19.3}, "with boundaries that limit free paths to 20 nm, at 300 K": {"pure": 5.05, "with_defects": 4.39}, "with boundaries that limit free paths to 100 nm, at 300 K": {"pure": 14.2, "with_defects": 11.0}, "with boundaries that limit free paths to 1000 nm, at 300 K": {"pure": 36.9, "with_defects": 25.2}}, "below_which_half_of_the_heat_is_carried_by_relaxation_times_at_300_K": {"frequency_THz": {"pure": 1.5}, "free_path_nm": {"pure": 620}}, "mean_scattering_rates_of_phonons_at_300_K_per_ns": {"0.5 THz": {"by_the_defects": 0.0048, "by_their_mass_alone": 0.00085, "by_their_bonds_alone": 0.0038, "in_the_pure_crystal": 1.2}, "1 THz": {"by_the_defects": 0.23, "by_their_mass_alone": 0.017, "by_their_bonds_alone": 0.21, "in_the_pure_crystal": 5.0}, "1.5 THz": {"by_the_defects": 3.5, "by_their_mass_alone": 0.14, "by_their_bonds_alone": 3.3, "in_the_pure_crystal": 5.9}, "2 THz": {"by_the_defects": 27, "by_their_mass_alone": 0.72, "by_their_bonds_alone": 26, "in_the_pure_crystal": 20}}}, "lowest_resonance": "none up to 3.2 THz, below which over 90% of the pure crystal's heat is carried", "the_guest's_neighbours": [{"to": "4 In", "stretching_constant_eV_per_Å2": 1.0}], "P's_neighbours_in_the_pure_crystal": [{"to": "4 In", "distance_Å": 2.58, "stretching_constant_eV_per_Å2": 5.6}], "principal_stiffnesses_against_moving_that_atom_alone_eV_per_Å2": {"O": [5.2, 5.2, 5.2], "P in the pure crystal": [10.5, 10.5, 10.5]}}, "HSE06": {"mean_conductivity_at_300_K_without_free_carriers_W_per_m_K": {"pure": 70.2, "1e17 per cm³": 70.1, "1e18 per cm³": 69.6, "1e19 per cm³": 65.2, "1e20 per cm³": 45.3, "1e21 per cm³": 21.1}, "defects_per_cm3_that_lower_it_by": {"a tenth": 1.5e+19, "half": 2.3e+20}, "with_1e20_defects_per_cm3": {"fall_at_300_K_percent": 35, "added_thermal_resistivity_at_300_K_m_K_per_kW": 7.8, "conductivity_at_300_K_with_part_of_the_scattering_W_per_m_K": {"the change of mass alone": 67.7, "the change of the bonds alone": 45.7}, "other_conductivities_W_per_m_K": {"at 200 K": {"pure": 124, "with_defects": 66.6}, "at 400 K": {"pure": 46.4, "with_defects": 33.7}, "at 600 K": {"pure": 26.5, "with_defects": 21.7}, "with boundaries that limit free paths to 20 nm, at 300 K": {"pure": 5.17, "with_defects": 4.49}, "with boundaries that limit free paths to 100 nm, at 300 K": {"pure": 14.8, "with_defects": 11.4}, "with boundaries that limit free paths to 1000 nm, at 300 K": {"pure": 39.8, "with_defects": 26.9}}, "below_which_half_of_the_heat_is_carried_by_relaxation_times_at_300_K": {"frequency_THz": {"pure": 1.6}, "free_path_nm": {"pure": 690}}, "mean_scattering_rates_of_phonons_at_300_K_per_ns": {"0.5 THz": {"by_the_defects": 0.004, "by_their_mass_alone": 0.00076, "by_their_bonds_alone": 0.0032}, "1 THz": {"by_the_defects": 0.17, "by_their_mass_alone": 0.014, "by_their_bonds_alone": 0.15, "in_the_pure_crystal": 4.9}, "1.5 THz": {"by_the_defects": 2.5, "by_their_mass_alone": 0.11, "by_their_bonds_alone": 2.3, "in_the_pure_crystal": 4.6}, "2 THz": {"by_the_defects": 17, "by_their_mass_alone": 0.6, "by_their_bonds_alone": 17, "in_the_pure_crystal": 17}}}, "lowest_resonance": "none up to 3.5 THz, below which over 90% of the pure crystal's heat is carried", "the_guest's_neighbours": [{"to": "4 In", "stretching_constant_eV_per_Å2": 0.3}], "P's_neighbours_in_the_pure_crystal": [{"to": "4 In", "distance_Å": 2.56, "stretching_constant_eV_per_Å2": 5.8}], "principal_stiffnesses_against_moving_that_atom_alone_eV_per_Å2": {"O": [5.2, 5.2, 5.2], "P in the pure crystal": [10.9, 10.9, 10.9]}}, "PBEsol": {"mean_conductivity_at_300_K_without_free_carriers_W_per_m_K": {"pure": 52.4, "1e17 per cm³": 52.4, "1e18 per cm³": 52.0, "1e19 per cm³": 48.8, "1e20 per cm³": 35.0, "1e21 per cm³": 18.2}, "defects_per_cm3_that_lower_it_by": {"a tenth": 1.6e+19, "half": 2.9e+20}, "with_1e20_defects_per_cm3": {"fall_at_300_K_percent": 33, "added_thermal_resistivity_at_300_K_m_K_per_kW": 9.5, "conductivity_at_300_K_with_part_of_the_scattering_W_per_m_K": {"the change of mass alone": 50.6, "the change of the bonds alone": 35.4}, "other_conductivities_W_per_m_K": {"at 200 K": {"pure": 97.6, "with_defects": 53.6}, "at 400 K": {"pure": 34.2, "with_defects": 25.6}, "at 600 K": {"pure": 18.5, "with_defects": 15.6}, "with boundaries that limit free paths to 20 nm, at 300 K": {"pure": 4.65, "with_defects": 3.97}, "with boundaries that limit free paths to 100 nm, at 300 K": {"pure": 12.4, "with_defects": 9.43}, "with boundaries that limit free paths to 1000 nm, at 300 K": {"pure": 30.6, "with_defects": 21.0}}, "below_which_half_of_the_heat_is_carried_by_relaxation_times_at_300_K": {"frequency_THz": {"pure": 1.4}, "free_path_nm": {"pure": 630}}, "mean_scattering_rates_of_phonons_at_300_K_per_ns": {"0.5 THz": {"by_the_defects": 0.0053, "by_their_mass_alone": 0.001, "by_their_bonds_alone": 0.0041, "in_the_pure_crystal": 1.5}, "1 THz": {"by_the_defects": 0.32, "by_their_mass_alone": 0.021, "by_their_bonds_alone": 0.28, "in_the_pure_crystal": 4.5}, "1.5 THz": {"by_the_defects": 5.7, "by_their_mass_alone": 0.21, "by_their_bonds_alone": 5.3, "in_the_pure_crystal": 9.6}, "2 THz": {"by_the_defects": 46, "by_their_mass_alone": 0.83, "by_their_bonds_alone": 45, "in_the_pure_crystal": 27}}}, "lowest_resonance": "none up to 2.9 THz, below which over 90% of the pure crystal's heat is carried", "the_guest's_neighbours": [{"to": "4 In"}], "P's_neighbours_in_the_pure_crystal": [{"to": "4 In", "distance_Å": 2.57, "stretching_constant_eV_per_Å2": 5.6}], "principal_stiffnesses_against_moving_that_atom_alone_eV_per_Å2": {"O": [5.3, 5.3, 5.3], "P in the pure crystal": [10.2, 10.2, 10.2]}}}, "structure": {"host": {"cell_in_Å": {"r²SCAN": {"a": 5.947}, "HSE06": {"a": 5.922}, "PBEsol": {"a": 5.932}}, "sites_in_r²SCAN": [["In", "4a", 0.0, 0.0, 0.0], ["P", "4c", 0.25, 0.25, 0.25]], "starting_structure": "a measured one from the Crystallography Open Database"}, "the_guest's_place_in_r²SCAN_as_fractions_of_the_cell": [0.25, 0.25, 0.25], "nearby_atoms_in_r²SCAN_in_Å_from_the_guest_with_x_along_a_and_y_in_the_plane_of_a_and_b": [["O", 0.0, 0.0, 0.0], ["In", 1.36, 1.36, -1.36], ["In", -1.36, -1.36, -1.36], ["In", 1.36, -1.36, 1.36], ["In", -1.36, 1.36, 1.36], ["P", 2.91, 2.91, 0.01], ["P", -2.91, -2.91, 0.02], ["P", -2.91, 0.01, -2.91], ["P", -0.01, 2.91, -2.91], ["P", 2.91, 0.01, 2.91], ["P", -0.01, -2.91, 2.91], ["P", 2.91, -2.91, -0.01], ["P", 0.01, -2.91, -2.91], ["P", 2.91, -0.01, -2.91], ["P", -2.91, 2.91, -0.01], ["P", -2.91, -0.01, 2.91], ["P", 0.01, 2.91, 2.91]]}, "notes": {"on all the methods": ["These values are for this defect alone, spread at random, with no clusters or precipitates. The higher concentrations may be far more than the crystal can dissolve.", "A charged defect comes with free carriers or with other defects that balance its charge, and their own scattering is left out, as is any heat that carriers conduct. For a shallow dopant, the free carriers can scatter more than the dopant does.", "The charge's pull on the ions is included only within the supercell. In 16 tests in r²SCAN, carrying it on to 11 Å by Coulomb's law typically raised the added resistivity by about 10% (from −4 to +21%), so it's probably a little low here, unless other charges screen that pull. The rates at the lowest frequencies typically rose by half, and at most nearly threefold, while some others fell. In 56 more tests it moved the lowest resonance by over 10% in about a tenth, and at most by a factor of two.", "Spin–orbit coupling is left out.", "In r²SCAN, the added resistivity at 1e20 per cm³ changes by 1.3% without the finest mesh of wavevectors, by relaxation times, and by 16% if the second neighbours' own force constants come from the strain alone. So the change in the bonds reaches far, and some of it probably lies beyond the atoms that were moved.", "The pure crystal's own force constants and scattering rates were calculated once beforehand, in 161 core-hours, which the runs below leave out.", "VASP prints its BRMIX warning once in a charged cell's first, rough run, since that starts from neutral atoms' density. That one is harmless."]}, "run_times": ["r²SCAN relaxation in VASP, 2 runs (64 to 216 atoms): 489 to 1,302 s each on 32 vCPUs (AMD EPYC).", "r²SCAN relaxation in VASP (64 atoms): 93 s on 16 vCPUs (AMD EPYC).", "r²SCAN force constants in VASP (64 atoms): 622 s on 16 vCPUs (AMD EPYC).", "the change in the force constants, and the supercell's stability, 4 runs: 2 s each on 4 vCPUs (AMD EPYC, Intel Xeon).", "r²SCAN force constants in VASP, 2 runs (216 atoms): 1,186 to 1,657 s each on 32 vCPUs (AMD EPYC, Intel Xeon).", "the T-matrix, and the Boltzmann equation in phono3py, 3 runs: 251 to 464 s each on 16 vCPUs (AMD EPYC).", "the scattering's phase shifts, for any resonances, 3 runs: 89 to 94 s each on 16 vCPUs (AMD EPYC).", "HSE06 relaxation in VASP (64 atoms): 798 s on 16 vCPUs (AMD EPYC).", "HSE06 force constants in VASP (64 atoms): 1,275 s on 16 vCPUs (AMD EPYC).", "PBEsol relaxation in VASP (64 atoms): 55 s on 16 vCPUs (AMD EPYC).", "PBEsol force constants in VASP (64 atoms): 197 s on 16 vCPUs (Intel Xeon)."]}